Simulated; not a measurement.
{"formula": "Pd3Pt2Cu4", "space_group": "C2/m", "property": "orbital make-up of the electronic states", "method": {"name": "r²SCAN, with Löwdin's projections of the states", "program": "our DFT code", "known_error": "In our tests on 61 crystals, our DFT code and VASP agreed within 0.05 eV on a centre and 1 point on a share nine times in ten, but another choice of orbitals often changes a share by 10 to 60% of itself, and typically moves a centre by 0.1 eV, or by 0.3 for an early metal's d and 0.7 for a metal's p."}, "notes": ["Our DFT code projects the states on free atoms' orbitals, made orthogonal by Löwdin's method, and our own script averages over energy, so counts and shares are approximate.", "A shell's centre is the mean energy of the middle 80% of its filled states, over all its element's atoms, and its marks are the means around their 10% and 90% points. Its count includes its share of the bonds, so a formally empty shell has one too.", "Energies are from the Fermi level, and states are counted down to −12 eV. A shell may have gaps between its marks, so its centre is a mean and needn't be a level. Weight in a distant band can pull a mark far out, and the centre too.", "Densities of states are of both spins, and are converged to about 5%, except beside narrow peaks and in dips. Those at the Fermi level are averaged over about 0.1 eV, so beside a steep edge they take in its tail.", "The rest of the states lies in shells that aren't named, such as most elements' outer s, or in no orbital, as between the atoms. Most metals' empty p shells aren't projected on, so their neighbours' counts and shares take in part of that weight.", "These states are calculated without spin–orbit coupling, which would split Pt 5d."], "values": {"filled_shells": {"Pd 4d": {"electrons_per_atom": 9.4, "centre_eV": -2.72, "lower_mark_eV": -4.9, "upper_mark_eV": -0.5}, "Pt 5d": {"electrons_per_atom": 9.2, "centre_eV": -2.86, "lower_mark_eV": -5.0, "upper_mark_eV": -0.5}, "Cu 3d": {"electrons_per_atom": 9.7, "centre_eV": -2.19, "lower_mark_eV": -4.0, "upper_mark_eV": -0.8}}, "states_at_the_fermi_level_per_eV_per_atom": 0.61, "mean_states_per_eV_per_atom_in_ranges_from_the_fermi_level": {"−1.5 to 0 eV": 1.81, "−0.3 to 0 eV": 1.26, "0 to 0.3 eV": 0.44, "0 to 1.5 eV": 0.31}, "shares_at_the_fermi_level_percent": {"Pd 4d": 36, "Pt 5d": 27, "Cu 3d": 21, "the rest": 16}, "states_at_the_fermi_level_per_eV_per_atom_of_its_element": {"Pd 4d": 0.66, "Pt 5d": 0.74, "Cu 3d": 0.28}}, "structure": {"cell": {"a": 8.23, "b": 3.853, "c": 7.98, "beta": 105.17}, "sites": [["Pd", "2a", 0, 0, 0], ["Pd", "4i", 0.3345, 0, 0.4379], ["Pt", "4i", 0.3328, 0, 0.7819], ["Cu", "4i", 0.0001, 0, 0.3325], ["Cu", "4i", 0.3337, 0, 0.1098]], "relaxed_in": "r²SCAN", "starting_structure": "a calculated one from the Alexandria database"}, "ground_state": {"method": "r²SCAN", "program": "our DFT code", "energy_above_hull_meV_per_atom": 20, "magnetic_order": "none"}, "notes_on_the_results": {"notes": ["Within 1.5 eV of the Fermi level the density of states, per eV and atom and averaged over about 0.1 eV, is highest (2.39) at −1.25 eV. Within 1.5 eV of the Fermi level it is lowest (0.23) at +0.90 eV."]}, "run_times": {"this_property": ["Our DFT code, r²SCAN single point with density of states (9 atoms, 500 k-points, 3,249-point k-mesh for the density of states): 56 s on 16 vCPUs (AMD EPYC)."]}}